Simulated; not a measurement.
{"defect": "a vacancy of O", "passivant": "Cl", "place": "1.1 Å into the amorphous HfO₂ from interface 1, monolayer WS₂ under amorphous HfO₂", "stack": "amorphous HfO₂ on monolayer WS₂", "series": ["the passivants of one O vacancy (at O160, a vacancy of O) in a stack of amorphous HfO₂ on monolayer WS₂, by the passivant", "Cl, at the vacancy that O160 leaves in a stack of amorphous HfO₂ on monolayer MoS₂, and in stacks of the same bonding, by the sheet's metal"], "model": "The clean cell has 198 atoms and is 12.7 × 11.0 Å in the plane. It repeats 6 Å of monolayer WS₂ and 13 Å of amorphous HfO₂, with no vacuum. The periodic stack alternates unstrained monolayer WS₂ with amorphous HfO₂, whose outermost O atoms are 11 Å apart, across van der Waals gaps. One S atom has a weak bond of 2.9 Å to an exposed Hf. The oxide's faces have 2.9 hydroxyl groups per nm². The oxide was melted and quenched alone, between flat walls, on the learned potential NEP89, and then annealed on the learned potential PET-MAD, while a restraint kept the film from polarising along the normal. This one was chosen from 8 that r²SCAN+rVV10 relaxed, by their energies, gaps, built-in fields and odd coordinations. It was made with Mo, of which W then replaced all. r²SCAN+rVV10 aged it by keeping whichever of 294 local disturbances lowered it without ordering the glass further, and relaxed its atoms and its period. It is one model of many possible local structures.", "method": "Plane-wave PAW DFT in our DFT code, with waves that fade out about a cutoff of 510 eV and end at 561, the one k-point (¼, ¼, ¼) and 0.01 eV of Gaussian smearing. The meta-GGA r²SCAN and the screened hybrid HSE06 each relaxed all the atoms, at a fixed lattice. In this stack r²SCAN has rVV10 and HSE06 has D3(BJ), and the others have no dispersion. In the model that corrects for periodic images, the sheet has its bulk crystal's permittivities over one layer's spacing, and a further 0.6 Å of vacuum, with smoothed edges, parts it from the insulator on each side. That width was fitted to the far atoms' potentials in 58 charged states of such stacks with glasses, and in five with h-BN. The learned potential PET-MAD, which knows no charge, relaxed 34 starts of the bare defect and 42 with the passivant, and proposed their forms. Rough neutral single points, and then the relaxed states' orbitals, suggested which charges could be stable with the Fermi level between about -1.3 and 3.7 eV on HSE06's scale below. No charge past ±4 was tried, nor past ±2 in a cell that differs from the clean one only by an O atom or an added H. r²SCAN relaxed the likeliest forms, and any that were built by rule, with the charge +2, +1 or 0 when bare and +1, 0 or −1 with the passivant. In each charge that the bare defect or the passivated one held, it also relaxed any new form among the lowest two that another learned potential found from those forms and 32 or more distortions. For the bare and the passivated defect that search had two rounds, whose starts and forms are counted together, repeats included. The second had more and other distortions, and handed up to twice as many forms to r²SCAN. HSE06 relaxed the lowest of them, and further starts. Each charge's lowest state was then solved again with a free spin and a search for lower electronic states. A charge counts only if it stays at the defect, and its periodic images are removed by this study's own solution of Komsa and Pasquarello's model for layered dielectrics. The single points are only of the charges that HSE06 holds. So small a cell can't show a shallow level. A layer's band edges are calculated apart, in the same functional on a k-mesh, and lined up by the potential at its inner atoms. They are the bulk material's, and lack a thin layer's confinement, though a monolayer's are those of the lone sheet. A crystal's have r²SCAN's shift from spin–orbit coupling, which nothing else has, and a glass's lie in the tails of its bands. No energy has vibrations or temperature.", "known_errors": "Against 10 measured activation energies of H₂'s reaction with dangling bonds and of the H's loss, with zero-point terms, HSE06 was 0.35 eV off on average (16% of their size). That missed our marks, but beat predicting no change between like cases. The others' mean misses were: HISS 0.36 eV (17%), r²SCAN 0.39 eV (18%). At the Si and Ge of a channel, its barriers counted from H₂ in the gas were on average 0.33 eV too low (21%), and its energies to free an H atom 0.48 eV too high (18%). Some of the measured barriers count from H₂ dissolved in the oxide, which could move that first error by 0.1 eV (6%) either way. Those are all in Si, SiGe, SiC or SiO₂, and no other material's, passivant's or step's energy was checked. r²SCAN's anharmonic X–H stretches were on average 2.6% from 12 measured ones, some of them on free surfaces. That failed our check, as it did no better between like cases than predicting no change. Against 10 measured levels of dangling bonds at Si and SiC under SiO₂, HSE06 was 0.58 eV off on average (28% of the gap). That failed our check, as it did no better between like cases than predicting no change. On Si its +1/0 levels were on average 0.31 eV too low (28%), and its 0/−1 levels 0.13 eV too high (12%). On SiC those of a C adatom over a second-layer C, which may not be the measured centre, were 2.01 eV too high (62%). Against 46 measured levels of main-group defects in bulk crystals, placed in the middle of such stacks' channels, HSE06 gave a value for 43, and was 0.13 eV off on average (7% of the gap). That missed our marks, but beat predicting no change between like cases. Against 24 measured levels of transition metals placed likewise, HSE06 was 0.18 eV off on average (13% of the gap). That passed our check. Against 9 measured levels in insulators, which are less surely assigned, HSE06 gave a value for 7, and was 0.54 eV off on average (8% of the insulator's calculated gap), mostly too low. That missed our marks, but beat predicting no change between like cases. Against 36 measured valence offsets at insulators, HSE06 was 0.73 eV off on average (36% of their size), mostly too low. That missed our marks, but beat predicting no change between like cases. HSE06's isotropic hyperfine couplings were a median of 22% from 9 measured ones. That missed our marks, but beat predicting no change between like cases. A 4×4 k-mesh moved r²SCAN's formation energies of seven defects by up to 0.03 eV (about 1%) in a stack on Si that is 12 Å wide, and a Si vacancy's by 0.18 eV (about 5%) in one of 11 Å. The search for forms had one round unless the method says two, and it can miss a lower one, above all in a glass. After one round, a harder search put some charge over 0.1 eV lower in r²SCAN in 18 of 70 random defects, by 0.55 eV on average (19% of those formation energies) and up to 1.3. After two, a third round did so in 8 of 50 others, by 0.47 eV on average (23% of those formation energies) and up to 1.0. A state with fewer than two unpaired electrons had our DFT code's light search for lower electronic states, and its standard one lowered none of 180 such states. In 139 defects, VASP's r²SCAN levels on the same structures differed by 0.02 eV on average (0.8% of the first layer's HSE06 gap). In 73 cases drawn at random, a wider search from another seed found a passivated form over 0.1 eV lower in r²SCAN for 21, by up to 3.44 eV (74% of its binding energy). In 69 cases, VASP's r²SCAN binding energy on the same structures differed by 0.03 eV on average (0.5%).", "notes": ["Where a charge has rebonded, that goes into its binding and reaction energies too.", "Bare: In HSE06's charge +2 every held start rebonded, so that the defect left the site at which it was made, or spread into the glass. A level to a charge that stayed includes that rearrangement, which needn't be undone when the carrier returns.", "Bare: No vacancy was annealed. An ionic glass can close up around an ionised one, so charge +2 may reach lower forms, which would raise its levels. In two bulk cells of amorphous IGZO, anneals gained 0.5 to 0.9 eV, though much of that may have been the glass's own ageing.", "Bare: The defect may have further levels in its own layer's wider gap, since a charge whose orbital lies in the bands of monolayer WS₂ can't be kept on it here.", "Bare: A level within about 1 eV of an edge of amorphous HfO₂ may be that of a carrier which the glass traps by itself, beside the defect.", "Bare: At a level outside the gap of monolayer WS₂, one of the two charges would in time give its carrier to those bands. It stays at the defect here, since this thin cell's gap is wider or its own atoms hold it.", "With the passivant: None of the other charges that were tried gave HSE06 a deep level in that range. This cell can't show a shallow level.", "With the passivant: The defect may have further levels in its own layer's wider gap, since a charge whose orbital lies in the bands of monolayer WS₂ can't be kept on it here."], "conventions": "Edges, levels and orbitals count from each functional's own valence edge of monolayer WS₂, where that layer comes nearest to the bare defect. A built-in field makes that edge vary with depth, which moves any energy that changes the charge. A binding energy is what it takes to remove the passivant, and a reaction energy is negative where passivation gives energy off. An energy at an edge or at mid-gap has the Fermi level there in monolayer WS₂, and each defect in its lowest held charge. Atoms keep their numbers in the clean stack, added ones follow those, and z runs across the layers. Each near atom is at its periodic image nearest the defect, so a bond may cross the cell's edge. An IAO charge is an atom's charge in our DFT code's intrinsic atomic orbitals.", "band_edges_eV": {"HSE06": {"monolayer WS₂": {"valence": 0.0, "conduction": 2.07}, "amorphous HfO₂": {"valence": -1.27, "conduction": 4.29}}, "HISS": {"monolayer WS₂": {"valence": 0.0, "conduction": 2.15}, "amorphous HfO₂": {"valence": -1.72, "conduction": 4.64}}, "TASK": {"monolayer WS₂": {"valence": 0.0, "conduction": 1.78}, "amorphous HfO₂": {"valence": -0.73, "conduction": 4.59}}, "r²SCAN": {"monolayer WS₂": {"valence": 0.0, "conduction": 1.71}, "amorphous HfO₂": {"valence": -0.79, "conduction": 3.63}}}, "binding_energy_eV": {"against a free Cl atom": {"with both in charge +1": {"HSE06": 5.19, "HISS": 4.7, "r²SCAN": 4.98}, "at the valence edge": {"HSE06": 1.69, "HISS": 1.04, "r²SCAN": 1.92}, "at mid-gap": {"HSE06": 2.73, "HISS": 2.12, "r²SCAN": 2.77}, "at the conduction edge": {"HSE06": 3.76, "HISS": 3.2, "r²SCAN": 3.63}}}, "reaction_energy_at_mid-gap_eV": {"exchanging atoms with Cl₂ molecules": {"HSE06": -1.41, "HISS": -0.91, "r²SCAN": -1.46}, "from HCl, giving off 1/2 H₂": {"HSE06": -0.44, "HISS": 0.11, "r²SCAN": -0.5}}, "effect on the gap of monolayer WS₂": {"bare, it has the charge +2 across the gap, as a fixed charge or an ionised donor; with the passivant, it has the charge +1 across the gap, as a fixed charge or an ionised donor": ["HSE06", "HISS", "r²SCAN"]}, "lowest_held_charges_as_the_Fermi_level_rises_through_that_gap": {"bare": {"HSE06": ["+2"], "HISS": ["+2"], "TASK": ["+2"], "r²SCAN": ["+2"]}, "passivated": {"HSE06": ["+1"], "HISS": ["+1"], "r²SCAN": ["+1"]}}, "charge_transition_levels_eV": {"bare": {"+2/+1": {"HSE06": 3.5, "HISS": 3.65, "TASK": 3.73, "r²SCAN": 3.07}}, "passivated": "No deep level was found."}, "agreement_of_the_functionals": {"spread_of_the_binding_energy_at_mid-gap": "0.65 eV, or 24% of HSE06's binding energy", "all_give_the_reaction_with_the_elements_one_sign": true, "all_give_one_effect_on_the_gap": true}, "bare_at_mid-gap_in_HSE06": [{"charge": "+2", "net_spin_moment_mu_B": 0, "atoms": [{"atom": "Hf69", "bonds_angstrom": {"O129": 1.958, "O190": 2.095, "O95": 2.113, "O124": 2.138, "O178": 2.188, "O166": 2.299}, "iao_charge": 1.61, "iao_charge_in_the_clean_stack": 1.56}, {"atom": "Hf75", "bonds_angstrom": {"O128": 1.949, "O166": 2.026, "O143": 2.035, "O95": 2.093, "O139": 2.105, "O132": 2.684}, "iao_charge": 1.52, "iao_charge_in_the_clean_stack": 1.46}, {"atom": "Hf52", "bonds_angstrom": {"O186": 2.05, "O174": 2.057, "O108": 2.078, "O168": 2.124, "O143": 2.132, "O159": 2.18}, "iao_charge": 1.58, "iao_charge_in_the_clean_stack": 1.61}, {"atom": "O95", "bonds_angstrom": {"Hf75": 2.093, "Hf69": 2.113, "Hf77": 2.179}, "bond_angles_degrees": [102.3, 107.5, 144.1], "iao_charge": -0.8, "iao_charge_in_the_clean_stack": -0.81}, {"atom": "Hf74", "bonds_angstrom": {"O99": 1.935, "O139": 1.971, "O144": 2.049, "O162": 2.067, "O98": 2.106}, "iao_charge": 1.55, "iao_charge_in_the_clean_stack": 1.53}, {"atom": "O143", "bonds_angstrom": {"Hf75": 2.035, "Hf67": 2.112, "Hf52": 2.132}, "bond_angles_degrees": [101.3, 121.1, 137.4], "iao_charge": -0.79, "iao_charge_in_the_clean_stack": -0.79}], "distances_across_the_defect_angstrom": {"Hf69–Hf75": 3.39}, "new_bonds_angstrom": {"Hf52–O143": 2.13, "Hf69–O95": 2.11, "Hf75–O132": 2.68}, "broken_bonds_angstrom": {"Hf52–O95": 3.86, "Hf74–O143": 3.5}, "largest_move_of_a_host_atom_angstrom": {"within 5 Å": 1.63, "beyond": 0.59}, "included_correction_for_periodic_images_eV": 0.22}], "passivated_in_HSE06": [{"charge": "+1", "net_spin_moment_mu_B": 0, "atoms": [{"atom": "Cl199", "bonds_angstrom": {"Hf69": 2.485, "Hf75": 2.594, "Hf77": 2.981}, "bond_angles_degrees": [69.9, 83.2, 103.5], "iao_charge": -0.26}], "new_bonds_angstrom": {"Hf69–Cl199": 2.49, "Hf75–Cl199": 2.59, "Hf77–Cl199": 2.98}, "largest_move_of_a_host_atom_angstrom": {"within 5 Å": 0.31, "beyond": 0.21}, "included_correction_for_periodic_images_eV": 0.04, "near_atoms_angstrom": {"Cl199": [0.0, 0.0, 0.0], "Hf69": [0.43, -1.84, 1.61], "Hf75": [-1.79, 0.69, 1.75], "O139": [-1.16, 2.49, 0.87], "O95": [0.21, 0.89, 2.76], "S2": [-1.53, -0.86, -2.36], "Hf77": [0.89, 2.43, 1.47], "S7": [1.68, -0.84, -2.36], "S10": [0.09, 1.94, -2.35], "O166": [-1.52, -1.16, 2.43], "O124": [2.45, -1.22, 1.48], "O183": [2.63, 1.59, 1.01], "O128": [-3.32, 0.28, 0.6], "O190": [-0.77, -3.48, 1.15], "O178": [1.6, -3.49, 1.06], "O129": [0.51, -2.16, 3.54], "W6": [0.08, -1.74, -3.89]}}], "higher_forms_with_the_passivant": {"charge +1": {"r²SCAN": [{"eV_higher": 0.57, "net_spin_moment_mu_B": 0, "new_bonds_angstrom": {"Hf69–O95": 2.13, "Hf69–Cl199": 2.47, "Hf75–Cl199": 2.59, "Hf77–Cl199": 3.05, "Hf92–O145": 2.61}, "broken_bonds_angstrom": {"Hf69–O190": 3.55, "Hf92–O174": 2.99}}]}}, "charges_tried_and_not_held_with_the_passivant": {"HSE06": {"0": "an electron lay in the stack's own empty states, wholly or in part"}, "r²SCAN": {"0": "an electron lay in the stack's own empty states, wholly or in part", "−1": "an electron lay in the stack's own empty states, wholly or in part"}}, "run_times": ["r²SCAN relaxation in our DFT code, 5 runs (197 to 198 atoms): 143 to 904 s each on 16 vCPUs (AMD EPYC, AMD EPYC 9755, Intel Xeon).", "search of the defect's forms with the learned potential PET-MAD, 4 runs (197 to 198 atoms): 164 to 294 s each on 16 vCPUs (AMD EPYC, Intel Xeon).", "r²SCAN single point with a search for lower states in our DFT code, 4 runs (197 to 198 atoms): 217 to 1,853 s each on 16 vCPUs (AMD EPYC, Intel Xeon, Intel Xeon 6975P-C, Intel Xeon Platinum 8375C).", "r²SCAN rough single points on the proposed forms in our DFT code, 5 runs (197 to 198 atoms): 110 to 198 s each on 16 vCPUs (AMD EPYC 9755, Intel Xeon, Intel Xeon Platinum 8259CL).", "relaxations with a learned potential, and not DFT, 7 runs (197 to 198 atoms): 6 to 14 s each on one shared H100.", "HSE06 relaxation in our DFT code, 3 runs (197 to 198 atoms): 1,190 to 1,608 s each on 16 vCPUs (AMD EPYC, Intel Xeon).", "HSE06 single point with a search for lower states in our DFT code (198 atoms): 57 s on one H200.", "HSE06 relaxation in our DFT code (197 atoms): 1,583 s on 32 vCPUs (AMD EPYC 9755).", "HSE06 single point with a search for lower states in our DFT code, 3 runs (197 atoms): 1,421 to 9,719 s each on 32 vCPUs (AMD EPYC, Intel Xeon).", "HISS single point with a search for lower states in our DFT code, 4 runs (197 to 198 atoms): 67 to 91 s each on one H100.", "TASK single point with a search for lower states in our DFT code, 3 runs (197 to 198 atoms): 577 to 613 s each on 16 vCPUs (AMD EPYC, Intel Xeon).", "r²SCAN relaxation in our DFT code, 13 runs (198 atoms): 16 to 38 s each on one H100.", "r²SCAN single point with a search for lower states in our DFT code (198 atoms): 17 s on one H100.", "HSE06 relaxation in our DFT code, 5 runs (198 atoms): 28 to 108 s each on one H100.", "HSE06 single point with a search for lower states in our DFT code (198 atoms): 54 s on one H100."]}